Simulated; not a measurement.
{"subject": "A step of wet etching: the Si–Ge bond of Si(GeH₃)(OH)₂–GeH₃, attacked in water by F⁻, with 2 further water molecules", "context": "The cluster is a free molecule that stands for one site of SiGe, with no lattice to hold it. The etchant is met in ammonium fluoride and buffered HF. Clusters and etchants are crossed systematically, so this needn't be a workable etch, and one step's rate isn't a film's etch rate.", "cluster_smiles": "O[Si:1](O)([GeH3])[GeH3:2]", "etchant_smiles": "[F-:3]", "numbered_atoms": "1 is the centre, 2 leaves it, and 3 or an atom like it attacks. Protons on N, O, S and halogens are free to move, so the names are of the starting forms.", "total_charge": -1, "method": {"search": "A learned potential (OrbMol-v2), with a correction for the solvent that we fitted to DFT, searched at random for the complexes, intermediates and saddles, with protons passing directly or by way of the other molecules. It kept only paths on which the named etchant breaks the named bond, though a water may bind the centre too, and which leave the cluster's other bonds whole. So an attack by another of the molecules, on another bond or on a capping group may be faster. Most of that search ran on a quicker network that we taught to copy the potential, which then refined the lowest. All structures are closed shells, so no path by way of radicals, or of the solid's own electrons and holes, was searched.", "structures_and_vibrations": "B3LYP-D4 in PySCF, in a C-PCM continuum of water with SMD's radii (but at least 2 Å for metals), then converged the lowest candidates, followed each saddle downhill to both its ends by relaxations in short steps, and gave the vibrations, by differences of its forces. Its basis is def2-SVP on H to F, and def2-TZVP on heavier atoms without the main groups' f functions, with diffuse functions on N, chalcogens and halogens. Every structure, vibration and energy here is from DFT or beyond. ", "energies": "Final energies are single points by PySCF, in the def2-TZVPD basis with density fitting, in SMD's continuum of water at 25 °C, with SMD18's radii for Br and I and at least 2 Å for each metal. Elements past Kr have def2's scalar-relativistic core potentials, and there is no other relativity, no spin–orbit coupling and no counterpoise correction. The second continuum is C-PCM, with 1.2 times the van der Waals radii (1.32 Å for H, and at least 2.4 Å for metals) and no surface tensions. The values in a vacuum are on the same structures. There most ions with two or more negative charges don't bind their last electrons, which only the basis holds in. CCSD(T) is a composite estimate of its basis limit in a vacuum, with ωB97M-V's solvation energy added: Hartree–Fock in quadruple zeta, MP2's correlation extrapolated from triple and quadruple zeta (both by PySCF), and Psi4's DLPNO-CCSD(T) less its local MP2 in triple zeta, with its normal cut-offs, but for a tight one on pairs and looser ones on triples. The bases are jun-cc-pV(n+d)Z for H, B to F and Al to Cl, cc-pwCVnZ for the d block, and aug-cc-pwCVnZ less its highest diffuse shell for the heavier p block, with core potentials from Cu on. The d block's outer cores and the heavier p block's d shells are correlated, and other cores are frozen. On 14 small reactions of ours, the local approximation was 0.014 eV (0.6% of their mean size) from canonical CCSD(T) on average, and at most 0.04 eV (3%), and bound every complex a little too weakly.", "charges_and_bond_orders": "Charges, Wiberg's bond orders (both in intrinsic atomic orbitals) and frontier levels are ωB97M-V's in SMD. Atoms are numbered by their lines in that point's own structure, and angles are in degrees.", "free_energies": "A free energy adds to each method's energy the zero-point and thermal terms of a rigid rotor and harmonic oscillator, with Grimme's free-rotor entropy for soft modes, at 1 mol/L. Each state is the lowest arrangement that was found for it, with no symmetry number or entropy of conformers, so values are for one bond. Changes of conformer and of hydrogen bonds, the moves of protons away from an intermediate's centre or within the reactants' and products' complexes, and a metal's uptake of water are all taken to be fast.", "barriers_and_rates": "The barrier is the largest rise in free energy along the path, from the separate reactants, their complex, or any intermediate that is reached before that rise's top. B3LYP-D4, with estimated thermal terms, judges which minima off the path are so reached. But where such a minimum seemed deep enough to raise the barrier, and its way in lay within about 30 kJ/mol of that top, ωB97M-V at 25 °C settles it for all methods. Every method's barrier is along the path that is lowest by ωB97M-V, which needn't be its own lowest. Rates are Eyring's, with no tunnelling or recrossing. The continuum is that of pure water at 25 °C at every temperature, which is a rough stand-in for a hot or concentrated bath, and its own entropy is counted in the energy. Bringing molecules together costs a gas's entropy here, so a barrier from the separate reactants probably grows too fast with temperature, by roughly 15 kJ/mol in 100 K, and these rates give no reliable activation energy."}, "known_errors": "These calculations missed their check against measurements, in every method. On 31 measured rates of molecules in water, ωB97M-V's barriers are 13 kJ/mol (17%) off on average, which is over a hundredfold in rate. It orders 49 of 53 clearly different pairs of molecules' rates rightly, but its differences are about as far off as the measured ones are large. Against 19 etch rates of Si, Ge and their compounds, each taken as one site's barrier, it's 27 kJ/mol (30%) off, and orders only 16 of 21 clear pairs rightly, so it doesn't predict selectivities. Its 22 activation energies are 30 kJ/mol (51%) too low on average. No molecule tested an oxidation, fluoride's attack on Si, or any bond of Si or Ge but Si–O, and nothing tested HfO₂, ZrO₂, a low-k film or any III–V compound but AlN. For bonds of Ge, ωB97M-V rightly makes SiGe slower than Si in TMAH, but with a barrier 40 kJ/mol (46%) too high. That of Ge in H₂O₂ is 57 (83%) too high, which wrongly makes it slower than Si there, though it really etches far faster. In our own tests, three new searches in place of the one, with an earlier and less thorough way of following them up, moved 102 barriers by 4 kJ/mol (6%) on average, 13 of them by over 10, and by at most 26. Converging and vibrating the structures again in a triple-zeta basis on every atom moved 21 smaller cases' barriers by 1.2 kJ/mol (1.4%) on average, and by at most 4. The forces leave out the grid's response. Adding it, on a finer grid, moved 34 structures' free energies by 0.3 kJ/mol on average (0.4% of a typical barrier), and by at most 3.", "separate_reactants": {"about": "The zero of every level is the cluster alone at 1 mol/L, and the etchant together with its waters at 1 mol/L, each in the continuum.", "cluster": {"centre": "Si2", "centre's_charge": 1.14, "centre's_neighbours": [{"atoms": "Si2–Ge5", "group": "GeH₃, which leaves", "length_ang": 2.399, "bond_order": 0.91, "charge": 0.15}, {"atoms": "Si2–O1", "group": "OH", "length_ang": 1.664, "bond_order": 0.75, "charge": -0.91, "hydrogen_bonds_accepted": 0, "angle_from_the_leaving_atom": 110}, {"atoms": "Si2–O3", "group": "OH", "length_ang": 1.664, "bond_order": 0.75, "charge": -0.91, "hydrogen_bonds_accepted": 0, "angle_from_the_leaving_atom": 110}, {"atoms": "Si2–Ge4", "group": "GeH₃", "length_ang": 2.386, "bond_order": 0.94, "charge": 0.19, "angle_from_the_leaving_atom": 115}], "highest_filled_eV": -9.09, "lowest_empty_eV": 0.843}, "etchant_with_its_waters": {"molecules": "F⁻ + 2 H₂O", "highest_filled_eV": -10.877, "imaginary_modes_counted_as_real_per_cm": ["32i"]}}, "mechanism": "associative: the centre takes a new group, and the bond breaks afterwards", "lowest_path_found": [{"point": "the reactants' complex", "molecules": "Ge₂SiH₈O₂ + F⁻ + 2 H₂O", "free_energy_at_25_C_kJ_per_mol": {"ωB97M-V": 0.3, "PBE0-D3(BJ)": -3.3, "r²SCAN-D4": -8.2, "LC-ωPBE-D3(BJ)": 3.9, "ωB97M-V in C-PCM": -2.2}, "energy_without_thermal_terms_by_ωB97M-V_kJ_per_mol": -61.7, "centre": "Si2", "centre's_charge": 1.15, "centre's_neighbours": [{"atoms": "Si2–Ge5", "group": "GeH₃, which leaves", "length_ang": 2.405, "bond_order": 0.88, "charge": 0.12}, {"atoms": "Si2–O1", "group": "OH", "length_ang": 1.648, "bond_order": 0.79, "charge": -0.95, "hydrogen_bonds_accepted": 0, "angle_from_the_leaving_atom": 110}, {"atoms": "Si2–O3", "group": "OH", "length_ang": 1.659, "bond_order": 0.76, "charge": -0.94, "hydrogen_bonds_accepted": 0, "angle_from_the_leaving_atom": 108}, {"atoms": "Si2–Ge4", "group": "GeH₃", "length_ang": 2.389, "bond_order": 0.94, "charge": 0.19, "angle_from_the_leaving_atom": 112}]}, {"point": "saddle 1", "what": "Between the two ends of its descents, Si2–F6 forms.", "unstable_mode_per_cm": "135i", "that_mode_mostly_changes": ["Si2–F6"], "free_energy_at_25_C_kJ_per_mol": {"ωB97M-V": 18.7, "PBE0-D3(BJ)": 26.5, "r²SCAN-D4": 16.3, "LC-ωPBE-D3(BJ)": 30.9, "ωB97M-V in C-PCM": 14.2}, "energy_without_thermal_terms_by_ωB97M-V_kJ_per_mol": -42.9, "centre": "Si2", "centre's_charge": 1.23, "centre's_neighbours": [{"atoms": "Si2–Ge5", "group": "GeH₃, which leaves", "length_ang": 2.399, "bond_order": 0.87, "charge": 0.13}, {"atoms": "Si2–O1", "group": "OH", "length_ang": 1.667, "bond_order": 0.74, "charge": -0.92, "hydrogen_bonds_accepted": 0, "angle_from_the_leaving_atom": 117}, {"atoms": "Si2–O3", "group": "OH", "length_ang": 1.676, "bond_order": 0.72, "charge": -0.91, "hydrogen_bonds_accepted": 0, "angle_from_the_leaving_atom": 118}, {"atoms": "Si2–Ge4", "group": "GeH₃", "length_ang": 2.434, "bond_order": 0.83, "charge": 0.08, "angle_from_the_leaving_atom": 102}, {"atoms": "Si2–F6", "group": "F", "length_ang": 2.139, "bond_order": 0.22, "charge": -0.65, "hydrogen_bonds_accepted": 2, "angle_from_the_leaving_atom": 80}]}, {"point": "intermediate 1", "what": "an adduct", "molecules": "Ge₂SiH₈O₂F⁻ + 2 H₂O", "free_energy_at_25_C_kJ_per_mol": {"ωB97M-V": 6.1, "PBE0-D3(BJ)": 12.3, "r²SCAN-D4": 3.5, "LC-ωPBE-D3(BJ)": 20.8, "ωB97M-V in C-PCM": -4.2}, "energy_without_thermal_terms_by_ωB97M-V_kJ_per_mol": -60.4, "centre": "Si2", "centre's_charge": 1.32, "centre's_neighbours": [{"atoms": "Si2–Ge5", "group": "GeH₃, which leaves", "length_ang": 2.423, "bond_order": 0.84, "charge": 0.11}, {"atoms": "Si2–O1", "group": "OH", "length_ang": 1.704, "bond_order": 0.67, "charge": -0.88, "hydrogen_bonds_accepted": 1, "angle_from_the_leaving_atom": 120}, {"atoms": "Si2–O3", "group": "OH", "length_ang": 1.701, "bond_order": 0.68, "charge": -0.89, "hydrogen_bonds_accepted": 1, "angle_from_the_leaving_atom": 120}, {"atoms": "Si2–Ge4", "group": "GeH₃", "length_ang": 2.496, "bond_order": 0.74, "charge": 0.0, "angle_from_the_leaving_atom": 95}, {"atoms": "Si2–F6", "group": "F", "length_ang": 1.765, "bond_order": 0.43, "charge": -0.67, "hydrogen_bonds_accepted": 0, "angle_from_the_leaving_atom": 87}]}, {"point": "saddle 2", "what": "Between the two ends of its descents, Si2–Ge5 breaks.", "unstable_mode_per_cm": "76i", "that_mode_mostly_changes": ["Si2–Ge5"], "free_energy_at_25_C_kJ_per_mol": {"ωB97M-V": 8.6, "PBE0-D3(BJ)": 16.2, "r²SCAN-D4": 7.3, "LC-ωPBE-D3(BJ)": 34.5, "ωB97M-V in C-PCM": -1.3}, "energy_without_thermal_terms_by_ωB97M-V_kJ_per_mol": -50.3, "centre": "Si2", "centre's_charge": 1.5, "centre's_neighbours": [{"atoms": "Si2–Ge5", "group": "GeH₃, which leaves", "length_ang": 3.102, "bond_order": 0.3, "charge": -0.32}, {"atoms": "Si2–O1", "group": "OH", "length_ang": 1.666, "bond_order": 0.72, "charge": -0.88, "hydrogen_bonds_accepted": 1, "angle_from_the_leaving_atom": 84}, {"atoms": "Si2–O3", "group": "OH", "length_ang": 1.669, "bond_order": 0.71, "charge": -0.87, "hydrogen_bonds_accepted": 1, "angle_from_the_leaving_atom": 84}, {"atoms": "Si2–Ge4", "group": "GeH₃", "length_ang": 2.376, "bond_order": 0.91, "charge": 0.17, "angle_from_the_leaving_atom": 82}, {"atoms": "Si2–F6", "group": "F", "length_ang": 1.658, "bond_order": 0.54, "charge": -0.62, "hydrogen_bonds_accepted": 0, "angle_from_the_leaving_atom": 177}]}, {"point": "intermediate 2", "what": "an intermediate with the bond broken and a new group on the centre", "molecules": "GeSiH₅O₂F + GeH₃⁻ + 2 H₂O", "free_energy_at_25_C_kJ_per_mol": {"ωB97M-V": -10.9, "PBE0-D3(BJ)": -3.7, "r²SCAN-D4": -16.2, "LC-ωPBE-D3(BJ)": 17.9, "ωB97M-V in C-PCM": -21.1}, "energy_without_thermal_terms_by_ωB97M-V_kJ_per_mol": -68.9, "centre": "Si2", "centre's_charge": 1.6, "centre's_neighbours": [{"atoms": "Si2–Ge5", "group": "GeH₃, which leaves", "length_ang": 4.127, "bond_order": 0, "charge": -0.38}, {"atoms": "Si2–O1", "group": "OH", "length_ang": 1.643, "bond_order": 0.75, "charge": -0.91, "hydrogen_bonds_accepted": 1, "angle_from_the_leaving_atom": 49}, {"atoms": "Si2–O3", "group": "OH", "length_ang": 1.626, "bond_order": 0.81, "charge": -0.94, "hydrogen_bonds_accepted": 0, "angle_from_the_leaving_atom": 78}, {"atoms": "Si2–Ge4", "group": "GeH₃", "length_ang": 2.376, "bond_order": 0.91, "charge": 0.15, "angle_from_the_leaving_atom": 98}, {"atoms": "Si2–F6", "group": "F", "length_ang": 1.629, "bond_order": 0.6, "charge": -0.59, "hydrogen_bonds_accepted": 0, "angle_from_the_leaving_atom": 148}]}, {"point": "saddle 3", "what": "Between the two ends of its descents, H9 moves from O1 to Ge5.", "unstable_mode_per_cm": "1340i", "that_mode_mostly_changes": ["O1–H9", "Ge5–H9"], "free_energy_at_25_C_kJ_per_mol": {"ωB97M-V": 0.5, "PBE0-D3(BJ)": 1.7, "r²SCAN-D4": -16.6, "LC-ωPBE-D3(BJ)": 20.6, "ωB97M-V in C-PCM": -13.3}, "energy_without_thermal_terms_by_ωB97M-V_kJ_per_mol": -45.9, "centre": "Si2", "centre's_charge": 1.62, "centre's_neighbours": [{"atoms": "Si2–Ge5", "group": "GeH₃, which leaves", "length_ang": 4.126, "bond_order": 0, "charge": -0.12}, {"atoms": "Si2–O1", "group": "OH", "length_ang": 1.608, "bond_order": 0.87, "charge": -0.99, "hydrogen_bonds_accepted": 1, "angle_from_the_leaving_atom": 41}, {"atoms": "Si2–O3", "group": "OH", "length_ang": 1.639, "bond_order": 0.77, "charge": -0.94, "hydrogen_bonds_accepted": 0, "angle_from_the_leaving_atom": 147}, {"atoms": "Si2–Ge4", "group": "GeH₃", "length_ang": 2.384, "bond_order": 0.87, "charge": 0.09, "angle_from_the_leaving_atom": 75}, {"atoms": "Si2–F6", "group": "F", "length_ang": 1.637, "bond_order": 0.58, "charge": -0.6, "hydrogen_bonds_accepted": 0, "angle_from_the_leaving_atom": 106}], "other_changing_bonds": [{"atoms": "O1–H9", "length_ang": 1.255, "bond_order": 0.37}, {"atoms": "Ge5–H9", "length_ang": 1.843, "bond_order": 0.55}]}, {"point": "the products' complex", "molecules": "GeSiH₄O₂F⁻ + GeH₄ + 2 H₂O", "free_energy_at_25_C_kJ_per_mol": {"ωB97M-V": -77.6, "PBE0-D3(BJ)": -61.5, "r²SCAN-D4": -79.6, "LC-ωPBE-D3(BJ)": -62.1, "ωB97M-V in C-PCM": -77.9}, "energy_without_thermal_terms_by_ωB97M-V_kJ_per_mol": -131.9, "centre": "Si2", "centre's_charge": 1.59, "centre's_neighbours": [{"atoms": "Si2–Ge5", "group": "GeH₄, which leaves", "length_ang": 4.307, "bond_order": 0, "charge": 0.38}, {"atoms": "Si2–O1", "group": "O", "length_ang": 1.576, "bond_order": 1.05, "charge": -1.13, "hydrogen_bonds_accepted": 1}, {"atoms": "Si2–O3", "group": "OH", "length_ang": 1.652, "bond_order": 0.73, "charge": -0.95, "hydrogen_bonds_accepted": 0}, {"atoms": "Si2–Ge4", "group": "GeH₃", "length_ang": 2.392, "bond_order": 0.85, "charge": 0.07}, {"atoms": "Si2–F6", "group": "F", "length_ang": 1.654, "bond_order": 0.55, "charge": -0.62, "hydrogen_bonds_accepted": 0}]}], "barrier": {"at_25_C_kJ_per_mol": {"ωB97M-V": 18.7, "PBE0-D3(BJ)": 29.8, "r²SCAN-D4": 24.5, "LC-ωPBE-D3(BJ)": 34.5, "ωB97M-V in C-PCM": 16.4}, "range_over_the_methods_kJ_per_mol": 18.1, "that_range_as_percent_of_ωB97M-V's_barrier": 97, "by_ωB97M-V_it_runs": "from the separate reactants to saddle 1", "its_parts_by_ωB97M-V_kJ_per_mol": {"energy_in_a_vacuum": -163.6, "the_continuum": 120.8, "zero_point_energy": 9.7, "thermal_enthalpy": -1.0, "minus_T_times_entropy": 52.9}, "the_same_rise_by_the_structures'_B3LYP-D4_kJ_per_mol": 37.2}, "rates": [{"celsius": 25, "barrier_by_ωB97M-V_kJ_per_mol": 18.7, "log10_of_the_rate_per_second_with_1_mol_per_L_of_etchant": {"ωB97M-V": 9.5, "PBE0-D3(BJ)": 7.6, "r²SCAN-D4": 8.5, "LC-ωPBE-D3(BJ)": 6.7, "ωB97M-V in C-PCM": 9.9}, "log10_of_the_dilute_rate_constant_from_the_separate_reactants_by_ωB97M-V_L_per_mol_s": 9.5}, {"celsius": 80, "barrier_by_ωB97M-V_kJ_per_mol": 28.5, "log10_of_the_rate_per_second_with_1_mol_per_L_of_etchant": {"ωB97M-V": 8.7, "PBE0-D3(BJ)": 7.5, "r²SCAN-D4": 9.0, "LC-ωPBE-D3(BJ)": 6.4, "ωB97M-V in C-PCM": 9.3}}], "net_reaction": {"about": "That bond's reaction with the neutral reagent, between separate molecules in the continuum with no explicit water, each at 1 mol/L but for water, which is pure. Against eight measured equilibria, ωB97M-V's net reactions are 28 kJ/mol (109%) too favourable for the four in which HF replaces a borate's OH, and 6 (47%) off on average for the rest. Against the NBS tables (Wagman et al., J. Phys. Chem. Ref. Data 11, Suppl. 2, 1982), ωB97M-V in SMD hydrates a lone HF 14 kJ/mol (43%) too weakly, and a water 4 kJ/mol (16%) too strongly, which by itself makes the side with HF too high.", "smiles": "F + O[Si](O)([GeH3])[GeH3] >> O[Si](O)(F)[GeH3] + [GeH4]", "free_energy_at_25_C_kJ_per_mol": {"ωB97M-V": -146.1, "PBE0-D3(BJ)": -128.3, "r²SCAN-D4": -145.7, "LC-ωPBE-D3(BJ)": -135.7, "CCSD(T)": -141.7, "ωB97M-V in C-PCM": -146.4}, "energy_without_thermal_terms_by_ωB97M-V_kJ_per_mol": -138.9}, "starts_in_the_search": 9506, "series": ["Si–GeH₃, with OH or GeH₃ on the centre, in which what changes is the number of GeH₃ groups on the centre", "Si(GeH₃)–GeH₃, with H or OH on the centre, in which what changes is the number of OH groups on the centre", "Si(GeH₃)–GeH₃, with OH or F on the centre, in which what changes is the number of F groups on the centre", "M(OH)₂ with two M′H₃ groups, one of which leaves, in which what changes is the elements M and M′", "Si(GeH₃)(OH)₂–GeH₃ with each etchant"], "structures_ang": {"the separate cluster": ["O -1.335 -1.035 1.150", "Si -0.541 0.064 0.185", "O -1.574 1.255 -0.349", "Ge 1.015 1.164 1.622", "Ge 0.428 -1.064 -1.697", "H -1.884 -1.717 0.731", "H -2.167 1.060 -1.092", "H 0.290 1.842 2.804", "H 2.030 0.153 2.190", "H 1.793 2.245 0.845", "H 1.190 -0.071 -2.600", "H 1.421 -2.152 -1.238", "H -0.665 -1.744 -2.552"], "the reactants' complex": ["O 1.474 0.831 -0.350", "Si -0.152 0.975 -0.576", "O -0.660 0.136 -1.913", "Ge -0.631 3.283 -0.968", "Ge -1.328 0.122 1.341", "F 2.168 -1.597 -0.144", "O 1.622 -2.328 2.303", "O 0.179 -2.420 -1.580", "H 1.815 -0.117 -0.239", "H -0.453 -0.838 -1.881", "H -0.247 4.138 0.258", "H -2.137 3.496 -1.232", "H 0.146 3.829 -2.188", "H -2.835 0.465 1.275", "H -1.226 -1.419 1.447", "H -0.789 0.707 2.667", "H 0.683 -2.118 2.417", "H 1.825 -2.050 1.370", "H -0.420 -2.909 -0.997", "H 0.967 -2.185 -1.009"], "saddle 1": ["O 0.085 0.744 1.807", "Si -0.277 -0.380 0.631", "O 0.658 -1.767 0.519", "Ge -2.102 -1.438 1.846", "Ge -1.392 0.405 -1.343", "F 1.376 0.455 -0.440", "O 2.131 -0.537 -2.778", "O 2.049 2.603 0.845", "H 0.753 1.429 1.592", "H 1.474 -1.626 0.012", "H -1.713 -2.085 3.208", "H -3.257 -0.455 2.194", "H -2.796 -2.582 1.052", "H -2.932 0.228 -1.266", "H -0.937 -0.359 -2.611", "H -1.140 1.908 -1.616", "H 1.850 -0.156 -1.910", "H 1.296 -0.712 -3.236", "H 2.911 2.489 1.273", "H 1.964 1.836 0.224"], "intermediate 1": ["O 0.549 -0.786 -1.254", "Si -0.384 -0.808 0.171", "O -1.732 0.221 0.310", "Ge 1.063 0.981 1.137", "Ge 0.111 -2.419 1.913", "F -1.417 -2.049 -0.541", "O -1.613 2.445 -1.449", "O 0.794 1.567 -2.662", "H 0.771 0.719 -2.155", "H -2.567 -0.212 0.068", "H 2.560 0.554 1.305", "H 0.663 1.379 2.596", "H 1.178 2.367 0.420", "H 1.059 -1.894 3.023", "H 0.789 -3.701 1.356", "H -1.164 -2.916 2.649", "H 0.282 -1.462 -1.898", "H -1.692 1.718 -0.796", "H -0.779 2.233 -1.922", "H 1.529 2.064 -2.272"], "saddle 2": ["O 0.793 1.329 0.347", "Si -0.620 0.446 0.335", "O -0.464 -1.200 0.560", "Ge -2.536 1.300 -0.781", "Ge 0.229 -0.223 -2.572", "F -1.005 0.768 1.916", "O 2.514 0.535 2.505", "O 1.156 -1.938 2.719", "H 1.271 1.327 -0.497", "H -0.242 -1.691 -0.247", "H -3.214 0.173 -1.585", "H -3.597 1.906 0.177", "H -2.111 2.402 -1.773", "H -0.675 0.121 -3.830", "H 1.585 0.397 -3.130", "H 0.540 -1.735 -2.963", "H 1.989 0.902 1.766", "H 2.114 -0.352 2.645", "H 0.569 -1.773 1.947", "H 1.703 -2.695 2.459"], "intermediate 2": ["O -0.030 1.307 -0.275", "Si 1.193 0.451 -0.961", "O 1.529 -0.913 -0.142", "Ge 0.896 -0.033 -3.268", "Ge -2.535 -0.714 0.373", "F 2.457 1.468 -0.818", "O 0.599 -1.054 2.354", "O 0.387 1.707 2.498", "H -0.890 0.786 -0.132", "H 1.219 -1.003 0.809", "H 2.117 -0.784 -3.834", "H 0.703 1.268 -4.069", "H -0.354 -0.914 -3.451", "H -2.892 -1.970 -0.549", "H -4.024 -0.510 0.915", "H -2.070 -1.613 1.624", "H -0.329 -1.312 2.193", "H 0.547 -0.087 2.545", "H 0.258 1.746 1.526", "H 1.220 2.177 2.659"], "saddle 3": ["O -0.609 0.840 -0.414", "Si -0.708 -0.520 -1.266", "O -1.931 -1.501 -0.787", "Ge 1.377 -1.671 -1.380", "Ge 2.125 2.278 -0.183", "F -1.120 -0.184 -2.814", "O -2.375 -1.652 1.863", "O -1.628 0.959 2.078", "H 0.496 1.427 -0.330", "H -1.723 -2.196 2.331", "H 1.276 -2.976 -2.200", "H 1.858 -2.050 0.038", "H 2.474 -0.795 -2.021", "H 2.905 2.582 -1.520", "H 2.194 3.701 0.495", "H 3.261 1.541 0.625", "H -2.087 -1.615 0.190", "H -2.129 -0.714 2.071", "H -2.383 1.567 2.076", "H -1.273 0.980 1.149"], "the products' complex": ["O 1.044 1.864 -0.137", "Si 1.602 0.550 -0.805", "O 1.644 -0.798 0.148", "Ge 0.580 -0.007 -2.895", "Ge -2.252 -1.186 0.022", "F 3.193 0.720 -1.225", "O 0.418 -0.697 2.581", "O -0.040 1.941 2.216", "H -1.773 0.273 0.043", "H 1.165 -0.785 1.017", "H 0.940 -1.428 -3.392", "H 1.010 0.967 -4.021", "H -0.963 0.059 -2.835", "H -3.574 -1.283 -0.763", "H -2.483 -1.668 1.467", "H -1.193 -2.074 -0.648", "H -0.435 -1.157 2.605", "H 0.190 0.271 2.550", "H 0.401 1.940 1.298", "H 0.524 2.499 2.773"]}, "run_times": ["search by a learned potential (OrbMol-v2) plus a model of solvation, 2 runs (13 to 20 atoms): 92 to 876 s each on 16 vCPUs (Intel Xeon).", "convergence of saddles, with the descents to their ends, by B3LYP-D4 in C-PCM water, in PySCF, 3 runs (20 atoms): 475 to 676 s each on 8 vCPUs (AMD EPYC).", "relaxation of the lowest candidates by B3LYP-D4 in C-PCM water, in PySCF, 4 runs (20 atoms): 279 to 412 s each on 8 vCPUs (AMD EPYC, Intel Xeon).", "vibrations by B3LYP-D4 in C-PCM water, in PySCF, 8 runs (13 to 20 atoms): 135 to 559 s each on 16 vCPUs (AMD EPYC, Intel Xeon).", "relaxation of the lowest candidates by B3LYP-D4 in C-PCM water, in PySCF, 5 runs (2 to 13 atoms): 12 to 197 s each on 4 vCPUs (AMD EPYC, Intel Xeon).", "search by a learned potential (OrbMol-v2) plus a model of solvation, 4 runs (2 to 10 atoms): 11 to 398 s each on 4 vCPUs (AMD EPYC).", "vibrations by B3LYP-D4 in C-PCM water, in PySCF, 4 runs (2 to 10 atoms): 7 to 152 s each on 4 vCPUs (AMD EPYC, Intel Xeon).", "def2-TZVPD single points in PySCF, in four functionals in SMD water, and in ωB97M-V also in C-PCM and a vacuum, 12 runs (2 to 20 atoms): 11 to 532 s each on 4 vCPUs (AMD EPYC)."]}